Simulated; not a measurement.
{"material": "amorphous SiO₂/largely crystalline HfO₂ with an oxide layer of 50% Hg and 50% Zr", "family": "dipole layers between amorphous silica and largely crystalline hafnia", "design": {"dopant": "Zr", "codopant": "Hg", "share": 50}, "added_cations_1e14_per_cm2": {"Hg": 3.63, "Zr": 3.63}, "method": "Learned potentials made this structure. NEP89 quenched the two films, and PET-MAD relaxed them, and then, with every mass set to 25 u, melted the middle of the stack at 5000 K, held it at 3200 K for 4.5 ps, cooled it to 1400 K in 9 ps and then to 100 K, and relaxed it. r²SCAN at 500 eV (PAW, Γ point, dipole correction) then relaxed it for up to 12 steps, towards 0.12 eV/Å. Atoms tagged 0 stayed where the potentials put them, and those tagged 2 moved as one body. The undoped stacks' and crystalline oxides' values were calculated beforehand in the DFT code, with the same PAW files. A threshold shift is the vacuum step of a blank, which is the same stack with a layer of HfO₂, less this stack's.", "check_against_measurements": "This method missed its check: for six elements, differences between mean shifts were 0.32 V off, where 0.25 was allowed and predicting no change gives 0.44. That supports a large change's direction, and not its size. The other quantities are unchecked. No measured shift was compared for Hg. No measured shift was compared for Zr.", "limits": "There is no silicon channel, gate metal or fixed charge, and the layer was put at the interface by hand. The potentials have no explicit long-range electrostatics. PET-MAD's energies favour large dipoles more than r²SCAN's do, so it probably exaggerates differences between layers. The slab's free faces can set its gap. The melt's height is fixed by an assumed volume for each oxide, which the added thickness mostly repeats.", "note": "This is one small glass. Its step scatters from glass to glass by 0.6 to 1.2 V, depending on the layer, so only the mean of many is a prediction. A state's shares are as the DFT code divides it among the atoms, and another division would give other shares.", "zero_of_the_shifts": "The blank only adds HfO₂ to HfO₂, which should shift nothing, yet its vacuum step lies 0.26 ± 0.05 V from that of the stack with no layer, for an unknown cause. So the zero of these shifts is unsure by about that much, and those from the blank were mostly more negative than the measured ones.", "r2SCAN": {"vacuum_step_hafnia_less_silica_eV": -2.545, "slab_gap_eV": 2.685, "highest_filled_state_shares": {"O": 0.88, "Si": 0.02, "Hf": 0.0, "Hg": 0.08, "Zr": 0.02}, "lowest_empty_state_shares": {"O": 0.47, "Si": 0.0, "Hf": 0.08, "Hg": 0.44, "Zr": 0.01}, "threshold_shift_V": 0.953, "largest_force_left_eV_per_angstrom": 0.09, "dopants": {"Hg": {"effective_coordination_number": 2.66, "oxygen_bond_angstrom": 2.081, "share_of_its_oxygens_on_Si": 0.1, "share_of_its_oxygens_on_Hf": 0.7}, "Zr": {"effective_coordination_number": 4.63, "oxygen_bond_angstrom": 2.058, "share_of_its_oxygens_on_Si": 0.11, "share_of_its_oxygens_on_Hf": 0.67}}, "Si_O_Si_bridges": 46, "oxygens_on_one_Si": 4, "O_O_bonds": 0}, "structure_from_the_learned_potentials": {"cell_angstrom": [10.5, 10.5, 29.0], "elements": "O O O Si O Si O Si O O O Si Si O Si O Si O O Si O O O Si Si O O O Si Si O Si O Si O Si O Si O Si O O Si O Si O O O O Si O O O O O O O O O O Si O Si O Si O O O O O Si O O O O O Hf O Hf Hf Hf Hf O O O O Hf O O Hf O O Hf O O Hf O O Hf O O O Hf O O O O Hf O Hf Hf O O O Hf O Hf O Hf O Hf O O Hf O O O O O O O O O O Hf Hf O Hf O Hf O O Hf O O O O O Hg Zr O O O O Hg O Zr O Hg O Zr Hg O Zr", "tags": "00010110010111000001011011011100011010101001101101001010110000110101000111112111221121212222221222112111212122122211121211122221211211212212211211111111111111111111", "positions_angstrom": [[5.747, 2.725, 7.561], [1.735, 3.892, 5.592], [0.318, 4.396, 7.739], [6.325, 2.985, 9.04], [6.294, 5.914, 7.421], [4.916, 3.564, 11.539], [0.153, 3.758, 10.214], [0.259, 4.372, 6.112], [9.318, 0.576, 5.331], [7.751, 5.572, 12.215], [5.131, 6.697, 5.325], [9.626, 7.577, 10.602], [0.292, 5.073, 9.243], [9.964, 1.143, 9.958], [8.843, 1.992, 5.991], [10.344, 5.91, 5.708], [7.461, 5.685, 8.523], [9.013, 8.357, 5.971], [1.593, 8.544, 7.695], [6.856, 8.981, 10.818], [6.5, 4.325, 5.37], [5.738, 9.083, 9.634], [8.045, 7.121, 14.264], [5.953, 2.95, 5.972], [1.684, 7.812, 9.168], [6.282, 7.79, 11.824], [3.918, 0.04, 8.558], [9.652, 6.057, 9.946], [8.876, 6.304, 13.137], [4.302, 8.973, 8.905], [9.634, 3.344, 5.501], [9.035, 6.769, 6.173], [1.346, 0.962, 8.363], [2.411, 2.019, 12.793], [6.082, 2.555, 12.081], [6.416, 5.857, 5.792], [0.451, 8.344, 10.075], [2.049, 9.017, 6.212], [7.014, 1.752, 9.818], [10.226, 0.905, 8.394], [6.802, 6.291, 9.868], [4.352, 7.884, 7.664], [3.193, 3.701, 6.32], [1.556, 6.16, 9.161], [6.462, 6.185, 11.458], [0.735, 9.336, 5.355], [3.095, 8.325, 9.818], [5.241, 5.164, 11.821], [9.304, 1.963, 7.56], [7.257, 1.579, 11.454], [8.743, 6.346, 7.745], [9.842, 10.011, 7.667], [9.842, 5.165, 13.764], [4.4, 3.028, 5.407], [8.32, 8.495, 10.257], [3.531, 5.275, 6.802], [5.03, 3.471, 9.908], [0.945, 2.132, 12.037], [7.236, 1.981, 5.656], [2.794, 10.474, 6.32], [9.833, 9.723, 6.067], [7.792, 6.409, 5.217], [10.219, 2.374, 11.001], [8.746, 2.297, 11.766], [3.943, 6.858, 6.428], [0.079, 0.254, 14.997], [7.516, 4.09, 8.84], [9.687, 7.366, 12.202], [2.828, 7.73, 5.614], [3.059, 2.506, 7.443], [2.815, 0.906, 7.672], [7.049, 10.425, 11.576], [0.48, 8.462, 18.307], [3.767, 2.796, 18.036], [2.055, 0.062, 16.769], [2.252, 8.052, 16.614], [0.511, 5.648, 23.352], [10.203, 0.472, 17.82], [9.446, 4.082, 17.981], [0.404, 1.409, 19.582], [2.262, 8.313, 22.248], [7.509, 5.649, 23.352], [4.388, 10.419, 18.583], [8.966, 8.796, 16.563], [7.511, 6.901, 21.769], [3.738, 5.442, 17.943], [9.26, 8.312, 22.25], [5.756, 2.345, 20.08], [7.508, 4.177, 21.965], [5.757, 3.061, 22.254], [0.509, 9.428, 21.965], [9.258, 4.501, 23.78], [7.511, 0.397, 23.358], [7.508, 1.65, 21.777], [10.118, 3.37, 15.924], [0.51, 0.396, 23.359], [5.764, 9.75, 23.78], [2.26, 4.499, 23.782], [2.279, 4.167, 18.502], [2.234, 2.848, 20.142], [7.512, 9.43, 21.961], [5.758, 8.094, 20.126], [7.497, 6.523, 19.807], [9.209, 5.511, 19.48], [5.755, 1.693, 23.731], [5.811, 6.095, 16.256], [2.258, 6.941, 23.72], [0.532, 6.793, 19.57], [5.76, 6.944, 23.722], [4.008, 5.649, 23.35], [7.637, 1.716, 19.618], [4.006, 4.176, 21.962], [9.258, 9.748, 23.783], [9.261, 1.691, 23.731], [2.585, 9.264, 18.28], [9.261, 8.0, 20.147], [5.854, 9.087, 18.257], [2.257, 1.689, 23.733], [7.578, 7.129, 16.138], [5.757, 4.503, 23.776], [3.864, 1.594, 19.608], [2.212, 5.547, 19.98], [2.36, 8.037, 20.019], [2.258, 3.058, 22.257], [0.509, 6.9, 21.767], [4.01, 6.901, 21.767], [2.262, 9.747, 23.778], [5.822, 5.489, 19.699], [9.262, 6.942, 23.724], [9.341, 2.894, 19.972], [4.21, 7.886, 18.052], [0.509, 1.649, 21.775], [2.105, 0.328, 19.596], [2.32, 5.302, 15.559], [9.258, 3.061, 22.256], [4.059, 6.584, 19.657], [4.007, 1.65, 21.775], [5.762, 8.313, 22.248], [0.693, 5.444, 17.866], [4.012, 0.396, 23.358], [4.014, 9.429, 21.964], [8.822, 5.59, 16.679], [9.096, 9.419, 18.579], [0.51, 4.176, 21.965], [9.227, 0.324, 20.107], [7.421, 1.265, 13.805], [7.489, 7.748, 18.243], [0.276, 7.416, 14.984], [8.723, 2.493, 14.685], [0.42, 9.048, 16.048], [2.108, 2.253, 14.392], [3.918, 7.704, 14.369], [0.73, 2.822, 18.026], [6.18, 8.864, 16.24], [3.457, 9.378, 13.446], [7.247, 0.037, 18.529], [1.054, 1.611, 15.966], [3.469, 3.148, 12.164], [5.747, 4.205, 17.542], [3.083, 0.578, 12.506], [0.354, 5.541, 15.475], [6.836, 10.31, 14.998], [7.651, 3.074, 18.008], [3.688, 6.724, 16.033]]}, "structure_after_r2SCAN": {"cell_angstrom": [10.5, 10.5, 29.0], "elements": "O O O Si O Si O Si O O O Si Si O Si O Si O O Si O O O Si Si O O O Si Si O Si O Si O Si O Si O Si O O Si O Si O O O O Si O O O O O O O O O O Si O Si O Si O O O O O Si O O O O O Hf O Hf Hf Hf Hf O O O O Hf O O Hf O O Hf O O Hf O O Hf O O O Hf O O O O Hf O Hf Hf O O O Hf O Hf O Hf O Hf O O Hf O O O O O O O O O O Hf Hf O Hf O Hf O O Hf O O O O O Hg Zr O O O O Hg O Zr O Hg O Zr Hg O Zr", "tags": "00010110010111000001011011011100011010101001101101001010110000110101000111112111221121212222221222112111212122122211121211122221211211212212211211111111111111111111", "positions_angstrom": [[5.747, 2.725, 7.561], [1.735, 3.892, 5.592], [0.318, 4.396, 7.739], [6.323, 3.0, 9.031], [6.294, 5.914, 7.421], [4.936, 3.628, 11.512], [0.189, 3.798, 10.201], [0.259, 4.372, 6.112], [9.318, 0.576, 5.331], [7.821, 5.647, 12.242], [5.131, 6.697, 5.325], [9.65, 7.631, 10.544], [0.309, 5.104, 9.225], [9.982, 1.162, 9.96], [8.843, 1.992, 5.991], [10.344, 5.91, 5.708], [7.461, 5.685, 8.523], [9.013, 8.357, 5.971], [1.593, 8.544, 7.695], [6.88, 9.026, 10.811], [6.5, 4.325, 5.37], [5.745, 9.109, 9.643], [8.203, 7.285, 14.205], [5.953, 2.95, 5.972], [1.708, 7.826, 9.159], [6.332, 7.833, 11.824], [3.918, 0.04, 8.558], [9.674, 6.096, 9.928], [8.983, 6.404, 13.094], [4.313, 8.978, 8.9], [9.634, 3.344, 5.501], [9.035, 6.769, 6.173], [1.346, 0.962, 8.363], [2.43, 2.123, 12.726], [6.06, 2.571, 12.063], [6.416, 5.857, 5.792], [0.466, 8.399, 10.019], [2.049, 9.017, 6.212], [6.989, 1.755, 9.807], [10.226, 0.905, 8.394], [6.84, 6.302, 9.878], [4.352, 7.884, 7.664], [3.193, 3.701, 6.32], [1.578, 6.179, 9.153], [6.52, 6.228, 11.47], [0.735, 9.336, 5.355], [3.114, 8.329, 9.823], [5.31, 5.202, 11.849], [9.304, 1.963, 7.56], [7.267, 1.63, 11.44], [8.743, 6.346, 7.745], [9.842, 10.011, 7.667], [9.977, 5.299, 13.735], [4.4, 3.028, 5.407], [8.333, 8.54, 10.226], [3.531, 5.275, 6.802], [5.05, 3.54, 9.889], [0.931, 2.192, 12.039], [7.236, 1.981, 5.656], [2.794, 10.474, 6.32], [9.833, 9.723, 6.067], [7.792, 6.409, 5.217], [10.23, 2.422, 10.966], [8.74, 2.4, 11.687], [3.943, 6.858, 6.428], [0.24, 0.432, 14.934], [7.516, 4.09, 8.84], [9.768, 7.449, 12.139], [2.828, 7.73, 5.614], [3.059, 2.506, 7.443], [2.815, 0.906, 7.672], [7.078, 10.469, 11.588], [0.726, 8.715, 18.199], [4.034, 3.047, 17.934], [2.258, 0.259, 16.653], [2.5, 8.243, 16.531], [0.781, 5.9, 23.252], [10.42, 0.767, 17.727], [9.686, 4.309, 17.913], [0.668, 1.662, 19.492], [2.532, 8.565, 22.147], [7.78, 5.901, 23.252], [4.639, 10.675, 18.468], [9.214, 9.022, 16.47], [7.782, 7.153, 21.668], [4.0, 5.69, 17.868], [9.53, 8.564, 22.15], [6.021, 2.585, 19.987], [7.779, 4.429, 21.864], [6.028, 3.313, 22.154], [0.78, 9.68, 21.864], [9.529, 4.753, 23.679], [7.782, 0.649, 23.258], [7.778, 1.902, 21.676], [10.291, 3.566, 15.864], [0.781, 0.648, 23.258], [6.035, 10.002, 23.679], [2.53, 4.751, 23.681], [2.533, 4.423, 18.398], [2.507, 3.105, 20.041], [7.783, 9.682, 21.86], [6.019, 8.349, 20.033], [7.757, 6.775, 19.714], [9.466, 5.762, 19.406], [6.025, 1.945, 23.63], [6.053, 6.306, 16.21], [2.529, 7.193, 23.619], [0.782, 7.043, 19.461], [6.03, 7.196, 23.621], [4.279, 5.901, 23.25], [7.896, 1.954, 19.521], [4.277, 4.428, 21.861], [9.528, 10.0, 23.682], [9.532, 1.943, 23.63], [2.84, 9.503, 18.164], [9.529, 8.255, 20.051], [6.104, 9.339, 18.166], [2.528, 1.941, 23.632], [7.815, 7.343, 16.082], [6.028, 4.755, 23.676], [4.128, 1.844, 19.496], [2.462, 5.802, 19.88], [2.617, 8.293, 19.916], [2.528, 3.31, 22.156], [0.78, 7.152, 21.666], [4.281, 7.153, 21.666], [2.533, 9.999, 23.677], [6.091, 5.743, 19.588], [9.533, 7.194, 23.624], [9.6, 3.141, 19.881], [4.47, 8.134, 17.954], [0.78, 1.901, 21.674], [2.359, 0.588, 19.47], [2.552, 5.49, 15.52], [9.528, 3.313, 22.155], [4.322, 6.838, 19.557], [4.277, 1.902, 21.674], [6.033, 8.565, 22.147], [0.929, 5.687, 17.772], [4.283, 0.648, 23.257], [4.285, 9.681, 21.863], [9.054, 5.818, 16.629], [9.35, 9.675, 18.483], [0.78, 4.428, 21.864], [9.499, 0.564, 20.022], [7.59, 1.465, 13.741], [7.752, 8.017, 18.171], [0.502, 7.576, 14.879], [8.899, 2.711, 14.595], [0.658, 9.221, 15.924], [2.21, 2.411, 14.325], [4.153, 7.9, 14.279], [0.987, 3.074, 17.944], [6.413, 9.053, 16.162], [3.618, 9.544, 13.366], [7.498, 0.287, 18.437], [1.187, 1.798, 15.922], [3.462, 3.253, 12.086], [5.995, 4.408, 17.423], [3.092, 0.681, 12.412], [0.58, 5.713, 15.393], [7.065, 10.489, 14.917], [7.896, 3.308, 17.928], [3.934, 6.923, 15.942]]}, "run_times": ["melt and quench of 2 cells with the learned potential PET-MAD, 64 runs (164 atoms): 2,432 to 6,068 s each on 4 vCPUs (AMD EPYC, Intel Xeon).", "r²SCAN relaxation, 117 runs (164 atoms): 139 to 2,108 s each on 16 vCPUs (AMD EPYC, Intel Xeon).", "HSE06 single point, 2 runs (164 atoms): 415 to 482 s each on 16 vCPUs (AMD EPYC)."]}